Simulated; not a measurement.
{"material": "amorphous SiO₂/largely crystalline HfO₂ with an oxide layer of 75% Li and 25% Th", "family": "dipole layers between amorphous silica and largely crystalline hafnia", "design": {"dopant": "Th", "codopant": "Li", "share": 75}, "added_cations_1e14_per_cm2": {"Li": 5.44, "Th": 1.81}, "method": "Learned potentials made this structure. NEP89 quenched the two films, and PET-MAD relaxed them, and then, with every mass set to 25 u, melted the middle of the stack at 5000 K, held it at 3200 K for 4.5 ps, cooled it to 1400 K in 9 ps and then to 100 K, and relaxed it. r²SCAN at 500 eV (PAW, Γ point, dipole correction) then relaxed it for up to 12 steps, towards 0.12 eV/Å. Atoms tagged 0 stayed where the potentials put them, and those tagged 2 moved as one body. The undoped stacks' and crystalline oxides' values were calculated beforehand in the DFT code, with the same PAW files. A threshold shift is the vacuum step of a blank, which is the same stack with a layer of HfO₂, less this stack's.", "check_against_measurements": "This method missed its check: for six elements, differences between mean shifts were 0.32 V off, where 0.25 was allowed and predicting no change gives 0.44. That supports a large change's direction, and not its size. The other quantities are unchecked. No measured shift was compared for Li. No measured shift was compared for Th.", "limits": "There is no silicon channel, gate metal or fixed charge, and the layer was put at the interface by hand. The potentials have no explicit long-range electrostatics. PET-MAD's energies favour large dipoles more than r²SCAN's do, so it probably exaggerates differences between layers. The slab's free faces can set its gap. The melt's height is fixed by an assumed volume for each oxide, which the added thickness mostly repeats.", "note": "This is one small glass. Its step scatters from glass to glass by 0.6 to 1.2 V, depending on the layer, so only the mean of many is a prediction. A state's shares are as the DFT code divides it among the atoms, and another division would give other shares.", "zero_of_the_shifts": "The blank only adds HfO₂ to HfO₂, which should shift nothing, yet its vacuum step lies 0.26 ± 0.05 V from that of the stack with no layer, for an unknown cause. So the zero of these shifts is unsure by about that much, and those from the blank were mostly more negative than the measured ones.", "threshold_shift_of_all_cells_V": {"mean": -0.895, "standard_error": 0.072, "cells": 128, "mean_from_the_stack_with_no_layer": -0.631}, "r2SCAN": {"vacuum_step_hafnia_less_silica_eV": -0.821, "slab_gap_eV": 4.505, "highest_filled_state_shares": {"Si": 0.0, "O": 0.95, "Hf": 0.04, "Li": 0.0, "Th": 0.01}, "lowest_empty_state_shares": {"Si": 0.0, "O": 0.4, "Hf": 0.6, "Li": 0.0, "Th": 0.0}, "threshold_shift_V": -1.012, "largest_force_left_eV_per_angstrom": 1.437, "dopants": {"Li": {"effective_coordination_number": 2.65, "oxygen_bond_angstrom": 1.93, "share_of_its_oxygens_on_Si": 0.69, "share_of_its_oxygens_on_Hf": 0.5}, "Th": {"effective_coordination_number": 5.59, "oxygen_bond_angstrom": 2.358, "share_of_its_oxygens_on_Si": 0.5, "share_of_its_oxygens_on_Hf": 0.58}}, "Si_O_Si_bridges": 40, "oxygens_on_one_Si": 16, "O_O_bonds": 0}, "structure_from_the_learned_potentials": {"cell_angstrom": [10.5, 10.5, 28.0], "elements": "Si O O O O Si O Si O O O O O O O O Si O O O O Si Si O Si Si Si Si O O O O O O O O O Si O O O Si Si O O O Si O Si Si Si Si O O Si O O O O O O O Si Si O O Si Si O Si O O Hf O O O Hf O O Hf O Hf Hf Hf O O O Hf Hf Hf O O O O O O O O O O O Hf O Hf Hf O O O Hf Hf O Hf O Hf O O O O O Hf Hf O O O O O Hf O O O O Hf Hf O Hf O O O O O O O Hf Hf O O Li O Li Th Li Li Li Th O O Li O O", "tags": "111110011001101000000000011101110111111111001001100110110110101100000001212111111121211212121212122122221121111111212222212221112212211122221222111111111111111", "positions_angstrom": [[0.273, 2.402, 10.989], [9.16, 6.22, 14.422], [8.624, 6.702, 11.761], [0.614, 1.631, 12.371], [3.981, 10.263, 10.441], [8.188, 0.898, 6.845], [1.486, 5.811, 5.196], [2.614, 9.519, 10.914], [1.505, 6.581, 12.524], [5.612, 6.841, 7.192], [10.018, 4.666, 8.455], [4.618, 1.854, 13.916], [0.038, 3.937, 14.696], [2.063, 1.444, 7.816], [8.602, 9.168, 10.493], [3.98, 1.221, 5.867], [5.26, 0.381, 6.438], [0.76, 6.857, 7.511], [5.217, 0.581, 8.039], [10.128, 4.132, 5.949], [8.543, 2.496, 7.172], [6.962, 6.324, 7.991], [1.515, 7.2, 6.105], [6.756, 0.891, 6.033], [4.861, 9.972, 9.147], [1.484, 6.927, 10.971], [8.164, 3.017, 12.576], [5.34, 1.474, 12.49], [9.312, 0.175, 5.871], [2.79, 3.643, 12.951], [7.748, 4.582, 12.896], [0.165, 7.787, 10.616], [3.102, 7.544, 6.319], [1.087, 8.245, 17.0], [2.271, 9.553, 12.469], [2.771, 7.884, 10.568], [6.242, 9.41, 9.726], [3.192, 3.424, 11.352], [1.55, 10.263, 9.954], [10.458, 1.647, 9.55], [6.626, 5.552, 9.366], [3.596, 3.047, 14.258], [1.259, 4.335, 5.909], [4.125, 8.691, 8.454], [1.506, 5.759, 9.813], [7.865, 5.227, 7.126], [2.407, 1.551, 6.186], [9.636, 8.842, 12.92], [10.193, 5.35, 15.373], [0.943, 5.465, 8.332], [9.067, 4.085, 7.204], [7.72, 9.164, 9.155], [6.74, 2.323, 12.115], [0.387, 9.993, 7.735], [9.372, 8.174, 11.503], [1.705, 3.156, 10.672], [1.448, 0.438, 5.49], [5.624, 10.401, 12.711], [6.825, 7.166, 13.605], [7.754, 7.709, 8.424], [9.313, 3.18, 11.334], [8.077, 10.421, 8.19], [8.034, 6.178, 13.236], [4.937, 5.464, 15.651], [0.643, 8.482, 5.552], [5.111, 9.277, 6.114], [0.287, 9.986, 6.112], [4.492, 8.036, 6.997], [2.027, 2.975, 5.452], [0.948, 0.635, 8.736], [1.867, 4.512, 7.412], [2.372, 2.635, 15.238], [8.532, 9.874, 21.266], [8.805, 2.093, 13.732], [4.652, 9.867, 22.752], [3.663, 1.127, 17.208], [10.093, 1.108, 18.624], [3.518, 2.976, 19.086], [0.019, 0.055, 14.74], [4.94, 4.645, 18.725], [0.854, 9.914, 18.861], [4.98, 8.13, 18.66], [0.698, 1.112, 22.362], [2.222, 2.681, 17.412], [7.417, 1.125, 20.982], [8.782, 6.291, 19.112], [4.58, 4.239, 14.678], [5.949, 1.12, 22.376], [7.637, 6.478, 17.404], [3.289, 6.358, 21.271], [6.099, 10.132, 18.419], [1.843, 9.86, 22.79], [0.822, 6.453, 18.856], [4.652, 6.362, 22.753], [1.413, 4.538, 17.354], [1.844, 6.357, 22.79], [3.948, 5.107, 16.958], [7.097, 6.374, 22.804], [1.847, 2.859, 22.789], [5.968, 2.912, 18.33], [4.702, 4.617, 20.788], [0.7, 8.11, 22.367], [4.698, 1.115, 20.79], [0.699, 4.61, 22.366], [0.284, 1.926, 14.28], [1.039, 1.109, 17.035], [4.655, 2.869, 22.745], [6.134, 6.273, 18.822], [2.389, 9.872, 17.334], [2.194, 6.471, 17.376], [8.858, 3.009, 19.101], [4.911, 1.221, 18.724], [6.332, 8.046, 17.044], [10.27, 4.57, 18.703], [9.945, 1.124, 20.779], [2.832, 9.552, 15.315], [9.949, 8.119, 20.783], [4.702, 8.11, 20.794], [9.902, 9.874, 22.737], [5.948, 4.62, 22.378], [8.535, 6.373, 21.271], [6.441, 5.301, 16.243], [7.42, 8.122, 20.986], [7.098, 2.871, 22.798], [7.094, 9.871, 22.795], [8.891, 8.121, 17.113], [10.248, 8.217, 18.665], [8.8, 9.805, 19.125], [2.171, 1.11, 20.974], [9.903, 6.368, 22.744], [8.658, 1.059, 17.189], [8.533, 2.874, 21.267], [3.288, 9.861, 21.273], [3.628, 9.861, 19.135], [7.692, 9.796, 17.194], [3.547, 6.316, 19.155], [9.946, 4.622, 20.782], [2.175, 8.109, 20.981], [7.419, 4.627, 20.987], [2.171, 4.61, 20.976], [0.816, 2.758, 18.919], [9.905, 2.87, 22.739], [5.95, 8.117, 22.38], [3.287, 2.862, 21.268], [9.362, 5.187, 16.813], [7.141, 9.918, 15.256], [8.674, 10.349, 13.974], [1.091, 6.236, 15.401], [7.707, 2.64, 17.699], [1.127, 8.649, 14.221], [4.139, 6.404, 10.162], [8.328, 5.41, 10.338], [1.758, 5.201, 13.691], [5.463, 8.832, 14.406], [3.965, 4.655, 10.714], [3.576, 8.076, 17.322], [5.667, 4.218, 10.224], [4.271, 2.156, 11.401], [4.478, 6.855, 15.005]]}, "structure_after_r2SCAN": {"cell_angstrom": [10.5, 10.5, 28.0], "elements": "Si O O O O Si O Si O O O O O O O O Si O O O O Si Si O Si Si Si Si O O O O O O O O O Si O O O Si Si O O O Si O Si Si Si Si O O Si O O O O O O O Si Si O O Si Si O Si O O Hf O O O Hf O O Hf O Hf Hf Hf O O O Hf Hf Hf O O O O O O O O O O O Hf O Hf Hf O O O Hf Hf O Hf O Hf O O O O O Hf Hf O O O O O Hf O O O O Hf Hf O Hf O O O O O O O Hf Hf O O Li O Li Th Li Li Li Th O O Li O O", "tags": "111110011001101000000000011101110111111111001001100110110110101100000001212111111121211212121212122122221121111111212222212221112212211122221222111111111111111", "positions_angstrom": [[0.4, 2.473, 11.063], [8.976, 6.494, 14.3], [8.443, 7.055, 11.705], [0.632, 1.886, 12.566], [3.983, 10.309, 10.411], [8.188, 0.898, 6.845], [1.486, 5.811, 5.196], [2.654, 9.479, 10.816], [1.471, 6.583, 12.446], [5.612, 6.841, 7.192], [10.018, 4.666, 8.455], [5.038, 2.475, 13.582], [0.214, 4.348, 14.494], [2.063, 1.444, 7.816], [8.672, 9.346, 10.405], [3.98, 1.221, 5.867], [5.26, 0.381, 6.438], [0.76, 6.857, 7.511], [5.217, 0.581, 8.039], [10.128, 4.132, 5.949], [8.543, 2.496, 7.172], [6.962, 6.324, 7.991], [1.515, 7.2, 6.105], [6.756, 0.891, 6.033], [4.861, 9.972, 9.147], [1.48, 6.927, 10.917], [8.279, 3.305, 12.387], [5.562, 1.795, 12.185], [9.312, 0.175, 5.871], [3.374, 4.214, 12.4], [7.764, 4.858, 12.595], [0.158, 7.782, 10.524], [3.102, 7.544, 6.319], [1.835, 8.964, 16.508], [2.406, 9.557, 12.374], [2.782, 7.858, 10.482], [6.238, 9.384, 9.721], [3.39, 3.556, 10.895], [1.566, 10.199, 9.892], [10.525, 1.626, 9.662], [6.631, 5.574, 9.364], [4.198, 3.827, 13.758], [1.259, 4.335, 5.909], [4.125, 8.691, 8.454], [1.486, 5.725, 9.812], [7.865, 5.227, 7.126], [2.407, 1.551, 6.186], [9.789, 9.078, 12.766], [10.293, 5.811, 15.012], [0.943, 5.465, 8.332], [9.067, 4.085, 7.204], [7.716, 9.173, 9.135], [6.995, 2.516, 11.721], [0.387, 9.993, 7.735], [9.435, 8.346, 11.397], [1.849, 3.097, 10.621], [1.448, 0.438, 5.49], [5.698, 10.727, 12.487], [6.577, 7.267, 13.63], [7.754, 7.709, 8.424], [9.509, 3.404, 11.268], [8.077, 10.421, 8.19], [7.858, 6.432, 13.111], [5.257, 6.055, 15.252], [0.643, 8.482, 5.552], [5.111, 9.277, 6.114], [0.287, 9.986, 6.112], [4.492, 8.036, 6.997], [2.027, 2.975, 5.452], [0.948, 0.635, 8.736], [1.867, 4.512, 7.412], [3.032, 3.842, 14.821], [9.257, 10.754, 20.718], [8.756, 2.525, 13.697], [5.376, 10.747, 22.205], [4.215, 1.978, 16.691], [10.698, 2.028, 18.042], [4.238, 3.782, 18.615], [-0.178, 0.269, 14.762], [5.666, 5.425, 18.134], [1.508, 10.845, 18.124], [5.759, 9.065, 18.151], [1.423, 1.992, 21.816], [2.918, 3.669, 16.845], [8.142, 2.005, 20.435], [9.483, 7.208, 18.588], [5.31, 4.975, 14.055], [6.674, 2.0, 21.829], [8.224, 7.26, 16.95], [4.014, 7.238, 20.724], [6.798, 10.998, 17.744], [2.568, 10.74, 22.243], [1.502, 7.31, 18.387], [5.377, 7.241, 22.206], [1.941, 5.468, 16.829], [2.569, 7.237, 22.243], [4.408, 5.305, 16.534], [7.822, 7.253, 22.257], [2.572, 3.738, 22.242], [6.676, 3.714, 17.789], [5.427, 5.497, 20.241], [1.425, 8.99, 21.82], [5.423, 1.995, 20.244], [1.424, 5.49, 21.819], [0.105, 2.255, 14.539], [1.445, 2.205, 16.219], [5.38, 3.749, 22.198], [6.839, 7.164, 18.436], [3.083, 10.732, 16.776], [2.937, 7.23, 16.909], [9.544, 3.8, 18.615], [5.576, 2.058, 18.167], [7.003, 8.818, 16.509], [10.934, 5.419, 18.204], [10.67, 2.004, 20.232], [3.335, 10.319, 14.815], [10.674, 8.999, 20.236], [5.427, 8.99, 20.246], [10.627, 10.754, 22.19], [6.673, 5.5, 21.831], [9.26, 7.253, 20.724], [6.67, 6.13, 16.081], [8.145, 9.002, 20.439], [7.823, 3.751, 22.251], [7.819, 10.751, 22.248], [9.546, 8.843, 16.564], [10.914, 9.05, 18.11], [9.495, 10.704, 18.504], [2.896, 1.99, 20.428], [10.628, 7.248, 22.197], [9.234, 2.058, 16.512], [9.258, 3.754, 20.72], [4.013, 10.741, 20.726], [4.337, 10.745, 18.625], [8.408, 10.613, 16.403], [4.267, 7.205, 18.478], [10.671, 5.502, 20.235], [2.9, 8.988, 20.434], [8.144, 5.507, 20.44], [2.896, 5.489, 20.429], [1.513, 3.596, 18.36], [10.63, 3.75, 22.192], [6.676, 8.997, 21.833], [4.012, 3.742, 20.721], [9.624, 5.614, 16.529], [7.36, 10.576, 14.74], [8.786, 10.668, 13.419], [0.923, 6.954, 15.044], [8.4, 3.701, 17.121], [1.199, 9.03, 14.113], [4.295, 6.371, 9.839], [8.206, 5.534, 10.465], [1.851, 5.069, 13.441], [5.466, 9.42, 14.306], [4.009, 4.582, 9.876], [4.388, 9.144, 16.76], [5.709, 3.998, 9.678], [4.511, 2.323, 11.028], [4.187, 7.326, 15.046]]}, "run_times": ["melt and quench of 2 cells with the learned potential PET-MAD, 64 runs (159 atoms): 2,558 to 6,768 s each on 4 vCPUs (AMD EPYC, Intel Xeon).", "r²SCAN relaxation, 128 runs (159 atoms): 116 to 1,027 s each on 16 vCPUs (AMD EPYC, Intel Xeon).", "HSE06 single point, 4 runs (159 atoms): 545 to 753 s each on 16 vCPUs (Intel Xeon)."]}